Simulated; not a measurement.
{"material": "amorphous SiO₂/largely crystalline HfO₂ with an oxide layer of 75% Tl and 25% La", "family": "dipole layers between amorphous silica and largely crystalline hafnia", "design": {"dopant": "Tl", "codopant": "La", "share": 25}, "added_cations_1e14_per_cm2": {"La": 1.81, "Tl": 5.44}, "method": "Learned potentials made this structure. NEP89 quenched the two films, and PET-MAD relaxed them, and then, with every mass set to 25 u, melted the middle of the stack at 5000 K, held it at 3200 K for 4.5 ps, cooled it to 1400 K in 9 ps and then to 100 K, and relaxed it. r²SCAN at 500 eV (PAW, Γ point, dipole correction) then relaxed it for up to 12 steps, towards 0.12 eV/Å. Atoms tagged 0 stayed where the potentials put them, and those tagged 2 moved as one body. The undoped stacks' and crystalline oxides' values were calculated beforehand in the DFT code, with the same PAW files. A threshold shift is the vacuum step of a blank, which is the same stack with a layer of HfO₂, less this stack's.", "check_against_measurements": "This method missed its check: for six elements, differences between mean shifts were 0.32 V off, where 0.25 was allowed and predicting no change gives 0.44. That supports a large change's direction, and not its size. The other quantities are unchecked. No measured shift was compared for Tl.", "limits": "There is no silicon channel, gate metal or fixed charge, and the layer was put at the interface by hand. The potentials have no explicit long-range electrostatics. PET-MAD's energies favour large dipoles more than r²SCAN's do, so it probably exaggerates differences between layers. The slab's free faces can set its gap. The melt's height is fixed by an assumed volume for each oxide, which the added thickness mostly repeats.", "note": "This is one small glass. Its step scatters from glass to glass by 0.6 to 1.2 V, depending on the layer, so only the mean of many is a prediction. A state's shares are as the DFT code divides it among the atoms, and another division would give other shares.", "zero_of_the_shifts": "The blank only adds HfO₂ to HfO₂, which should shift nothing, yet its vacuum step lies 0.26 ± 0.05 V from that of the stack with no layer, for an unknown cause. So the zero of these shifts is unsure by about that much, and those from the blank were mostly more negative than the measured ones.", "threshold_shift_of_all_cells_V": {"mean": -1.09, "standard_error": 0.087, "cells": 125, "mean_from_the_stack_with_no_layer": -0.82}, "r2SCAN": {"vacuum_step_hafnia_less_silica_eV": -1.788, "slab_gap_eV": 3.085, "highest_filled_state_shares": {"Si": 0.01, "O": 0.55, "Hf": 0.03, "Tl": 0.41, "La": 0.0}, "lowest_empty_state_shares": {"Si": 0.01, "O": 0.31, "Hf": 0.16, "Tl": 0.44, "La": 0.08}, "threshold_shift_V": -0.125, "largest_force_left_eV_per_angstrom": 0.536, "dopants": {"La": {"effective_coordination_number": 5.78, "oxygen_bond_angstrom": 2.471, "share_of_its_oxygens_on_Si": 0.33, "share_of_its_oxygens_on_Hf": 0.67}, "Tl": {"effective_coordination_number": 3.26, "oxygen_bond_angstrom": 2.574, "share_of_its_oxygens_on_Si": 0.64, "share_of_its_oxygens_on_Hf": 0.36}}, "Si_O_Si_bridges": 45, "oxygens_on_one_Si": 6, "O_O_bonds": 0}, "structure_from_the_learned_potentials": {"cell_angstrom": [10.5, 10.5, 29.0], "elements": "Si Si O O O O Si Si O Si Si Si O O Si O O O O O Si Si Si O Si Si O O Si Si O Si O O O O O Si Si O O O O O O O O O O O Si O Si O O O Si O O O Si O O O O O O O O Si Si O O O O O O O O Hf Hf O Hf Hf O O Hf O O Hf Hf O O O Hf O O O O O O O Hf O O Hf Hf Hf Hf O O Hf Hf O O O Hf Hf O O O O O O Hf O O Hf Hf O O O O Hf O O Hf O O O Hf O Hf O Tl La O O Tl O Tl O O Tl Tl O Tl La", "tags": "01010001011101111101010101100000111011110001101110110101101000011001101012222211222222211221121212121111111222211221222111212212121221111122111111111111111111", "positions_angstrom": [[0.085, 1.847, 6.2], [0.998, 8.035, 9.215], [5.733, 1.923, 8.862], [2.269, 3.343, 12.224], [9.48, 2.924, 5.569], [9.494, 8.159, 6.14], [8.336, 3.964, 6.196], [2.238, 8.273, 12.109], [6.788, 7.422, 5.91], [2.929, 2.577, 11.023], [6.879, 1.097, 9.643], [3.047, 0.289, 11.148], [6.843, 3.628, 5.621], [3.662, 7.553, 11.712], [5.291, 9.301, 10.101], [3.597, 3.34, 9.762], [6.477, 10.054, 9.292], [1.848, 7.625, 13.521], [8.656, 5.58, 6.091], [7.915, 9.97, 12.781], [0.212, 9.227, 6.491], [9.779, 3.951, 11.696], [4.4, 2.756, 8.467], [8.356, 4.675, 12.272], [8.275, 7.118, 6.572], [8.75, 7.246, 9.63], [1.343, 8.466, 10.745], [4.267, 8.167, 5.129], [3.259, 9.254, 5.879], [3.869, 7.798, 8.247], [1.657, 8.867, 5.768], [5.261, 3.991, 5.882], [6.759, 1.261, 11.26], [7.818, 6.153, 10.353], [1.389, 4.722, 14.483], [4.216, 2.88, 5.257], [3.828, 10.027, 9.981], [6.458, 0.133, 12.414], [4.471, 6.569, 12.752], [0.498, 5.102, 11.997], [1.594, 2.156, 5.651], [10.28, 0.24, 6.004], [2.362, 7.375, 8.675], [5.004, 7.885, 9.408], [2.569, 9.874, 12.39], [8.092, 7.309, 8.192], [8.356, 1.487, 9.142], [4.003, 1.511, 11.711], [5.822, 5.836, 12.136], [3.715, 9.208, 7.449], [7.426, 5.954, 11.904], [8.683, 8.569, 10.588], [5.203, 6.975, 5.808], [7.887, 7.287, 12.764], [8.313, 3.641, 7.776], [10.101, 8.7, 12.908], [8.678, 8.655, 12.222], [0.012, 2.103, 7.801], [10.319, 6.923, 9.36], [4.516, 6.73, 7.247], [3.172, 1.799, 5.928], [5.078, 5.465, 5.182], [3.427, 1.845, 7.539], [1.938, 1.33, 10.534], [9.733, 3.551, 10.067], [3.462, 0.288, 5.371], [4.916, 3.97, 7.494], [5.826, 0.572, 13.801], [5.683, 9.374, 11.673], [9.313, 2.744, 8.67], [1.84, 4.738, 12.949], [0.502, 9.185, 8.109], [8.018, 1.085, 18.088], [4.351, 4.217, 22.059], [1.874, 2.462, 23.816], [4.683, 5.966, 23.87], [9.933, 2.459, 23.871], [1.874, 5.964, 23.817], [4.597, 9.223, 16.484], [9.612, 5.87, 18.491], [3.24, 9.463, 22.343], [7.123, 9.465, 23.815], [5.828, 7.712, 23.445], [0.576, 4.209, 23.446], [4.35, 0.714, 22.059], [1.823, 7.714, 21.858], [0.576, 7.71, 23.445], [3.166, 7.688, 18.297], [8.001, 7.137, 17.954], [0.579, 0.71, 23.446], [8.491, 9.462, 22.343], [5.014, 6.346, 16.819], [8.378, 5.94, 20.218], [9.603, 0.711, 22.058], [4.033, 2.466, 18.177], [7.073, 7.71, 21.858], [8.218, 4.219, 18.198], [1.874, 9.462, 23.816], [0.567, 9.414, 19.442], [7.125, 5.965, 23.818], [3.354, 5.402, 12.973], [0.152, 0.927, 17.945], [7.006, 4.36, 19.771], [5.842, 6.184, 19.78], [4.667, 2.516, 16.368], [1.634, 7.686, 19.681], [1.596, 4.173, 19.743], [3.239, 5.966, 22.344], [5.826, 0.713, 23.446], [4.682, 9.463, 23.87], [7.121, 2.462, 23.815], [4.136, 9.663, 18.395], [10.311, 9.415, 17.341], [9.934, 5.96, 23.868], [1.823, 4.213, 21.86], [5.354, 3.893, 18.836], [8.49, 2.46, 22.344], [8.49, 5.961, 22.343], [4.68, 2.466, 23.871], [8.227, 9.437, 20.223], [2.902, 2.479, 20.138], [8.631, 9.275, 16.278], [9.601, 4.209, 22.059], [8.007, 2.48, 20.19], [3.24, 2.465, 22.343], [7.073, 0.712, 21.859], [0.329, 2.43, 20.041], [5.825, 4.214, 23.447], [9.459, 2.481, 18.541], [7.07, 4.214, 21.86], [0.488, 5.962, 19.99], [1.823, 0.715, 21.858], [9.601, 7.712, 22.056], [7.218, 7.704, 19.702], [0.309, 7.405, 17.914], [2.987, 5.913, 20.218], [7.052, 0.531, 19.652], [6.016, 9.097, 18.93], [4.352, 7.715, 22.057], [9.933, 9.46, 23.87], [1.508, 0.73, 19.671], [2.911, 4.276, 18.153], [4.277, 5.776, 18.562], [3.018, 9.502, 20.184], [5.828, 4.284, 15.328], [6.576, 8.048, 16.01], [5.211, 0.975, 19.017], [4.858, 7.293, 14.158], [7.574, 1.136, 15.463], [0.206, 4.16, 18.156], [3.601, 1.036, 14.676], [9.974, 2.734, 12.702], [2.828, 0.728, 18.096], [9.994, 3.474, 14.96], [0.221, 0.334, 13.851], [1.242, 9.209, 16.083], [10.141, 6.988, 14.545], [2.929, 7.63, 15.633]]}, "structure_after_r2SCAN": {"cell_angstrom": [10.5, 10.5, 29.0], "elements": "Si Si O O O O Si Si O Si Si Si O O Si O O O O O Si Si Si O Si Si O O Si Si O Si O O O O O Si Si O O O O O O O O O O O Si O Si O O O Si O O O Si O O O O O O O O Si Si O O O O O O O O Hf Hf O Hf Hf O O Hf O O Hf Hf O O O Hf O O O O O O O Hf O O Hf Hf Hf Hf O O Hf Hf O O O Hf Hf O O O O O O Hf O O Hf Hf O O O O Hf O O Hf O O O Hf O Hf O Tl La O O Tl O Tl O O Tl Tl O Tl La", "tags": "01010001011101111101010101100000111011110001101110110101101000011001101012222211222222211221121212121111111222211221222111212212121221111122111111111111111111", "positions_angstrom": [[0.085, 1.847, 6.2], [0.979, 8.002, 9.171], [5.733, 1.923, 8.862], [2.075, 3.204, 12.119], [9.48, 2.924, 5.569], [9.494, 8.159, 6.14], [8.336, 3.964, 6.196], [2.223, 8.152, 12.031], [6.788, 7.422, 5.91], [2.877, 2.483, 10.977], [6.882, 1.107, 9.636], [3.013, 0.226, 11.103], [6.843, 3.628, 5.621], [3.694, 7.531, 11.647], [5.298, 9.294, 10.095], [3.588, 3.302, 9.778], [6.499, 10.052, 9.315], [1.798, 7.399, 13.365], [8.656, 5.58, 6.091], [7.936, 9.945, 12.657], [0.212, 9.227, 6.491], [9.693, 3.858, 11.683], [4.4, 2.756, 8.467], [8.268, 4.578, 12.248], [8.275, 7.118, 6.572], [8.796, 7.166, 9.59], [1.268, 8.37, 10.721], [4.267, 8.167, 5.129], [3.259, 9.254, 5.879], [3.869, 7.798, 8.247], [1.657, 8.867, 5.768], [5.261, 3.991, 5.882], [6.745, 1.299, 11.252], [7.899, 6.037, 10.287], [1.55, 4.663, 14.384], [4.216, 2.88, 5.257], [3.829, 9.988, 9.952], [6.483, 0.148, 12.378], [4.409, 6.375, 12.552], [0.378, 5.025, 12.001], [1.594, 2.156, 5.651], [10.28, 0.24, 6.004], [2.362, 7.375, 8.675], [5.028, 7.878, 9.394], [2.49, 9.771, 12.294], [8.092, 7.309, 8.192], [8.358, 1.484, 9.137], [3.929, 1.445, 11.738], [5.774, 5.728, 11.908], [3.715, 9.208, 7.449], [7.381, 5.857, 11.793], [8.747, 8.478, 10.558], [5.203, 6.975, 5.808], [7.771, 7.224, 12.642], [8.313, 3.641, 7.776], [10.007, 8.576, 13.004], [8.65, 8.572, 12.183], [0.012, 2.103, 7.801], [10.347, 6.838, 9.253], [4.516, 6.73, 7.247], [3.172, 1.799, 5.928], [5.078, 5.465, 5.182], [3.427, 1.845, 7.539], [1.926, 1.241, 10.431], [9.727, 3.528, 10.058], [3.462, 0.288, 5.371], [4.916, 3.97, 7.494], [5.929, 0.577, 13.813], [5.65, 9.407, 11.679], [9.313, 2.744, 8.67], [1.787, 4.642, 12.803], [0.502, 9.185, 8.109], [7.574, 0.076, 17.991], [3.877, 3.212, 21.956], [1.4, 1.457, 23.714], [4.21, 4.962, 23.768], [9.459, 1.454, 23.768], [1.401, 4.959, 23.715], [4.235, 8.315, 16.473], [9.182, 4.868, 18.399], [2.767, 8.458, 22.241], [6.649, 8.46, 23.712], [5.354, 6.708, 23.342], [0.103, 3.204, 23.344], [3.877, -0.29, 21.957], [1.349, 6.709, 21.755], [0.102, 6.705, 23.342], [2.74, 6.704, 18.204], [7.615, 6.194, 17.871], [0.105, -0.295, 23.344], [8.018, 8.458, 22.241], [4.565, 5.409, 16.686], [7.929, 4.941, 20.118], [9.129, -0.294, 21.956], [3.582, 1.489, 18.06], [6.6, 6.705, 21.755], [7.768, 3.224, 18.11], [1.4, 8.457, 23.714], [0.134, 8.421, 19.375], [6.651, 4.96, 23.715], [3.271, 5.236, 12.531], [-0.284, -0.056, 17.878], [6.536, 3.371, 19.659], [5.409, 5.201, 19.602], [4.178, 1.538, 16.258], [1.2, 6.678, 19.572], [1.163, 3.181, 19.64], [2.766, 4.961, 22.241], [5.352, -0.292, 23.343], [4.209, 8.458, 23.768], [6.647, 1.457, 23.713], [3.703, 8.689, 18.351], [9.909, 8.434, 17.286], [9.46, 4.956, 23.766], [1.349, 3.208, 21.758], [4.883, 2.894, 18.762], [8.016, 1.455, 22.242], [8.017, 4.956, 22.241], [4.207, 1.461, 23.769], [7.792, 8.445, 20.133], [2.445, 1.484, 20.041], [8.274, 8.382, 16.125], [9.127, 3.204, 21.957], [7.55, 1.476, 20.095], [2.767, 1.46, 22.241], [6.599, -0.293, 21.757], [-0.129, 1.431, 19.979], [5.352, 3.209, 23.344], [9.006, 1.485, 18.493], [6.597, 3.209, 21.758], [0.036, 4.957, 19.898], [1.35, -0.29, 21.756], [9.128, 6.707, 21.954], [6.79, 6.714, 19.615], [-0.12, 6.414, 17.845], [2.542, 4.91, 20.105], [6.598, -0.469, 19.549], [5.585, 8.112, 18.873], [3.878, 6.71, 21.954], [9.459, 8.455, 23.768], [1.064, -0.257, 19.58], [2.449, 3.285, 18.035], [3.832, 4.79, 18.398], [2.562, 8.498, 20.106], [5.1, 3.08, 14.659], [6.184, 7.122, 16.018], [4.766, -0.009, 18.924], [4.724, 6.828, 14.064], [7.886, 0.34, 15.352], [-0.239, 3.139, 18.077], [3.695, -0.259, 14.754], [9.879, 2.618, 12.661], [2.384, -0.266, 18.012], [9.843, 3.414, 14.887], [0.315, 0.264, 13.719], [0.837, 8.256, 16.054], [9.866, 6.708, 14.392], [2.596, 6.697, 15.475]]}, "run_times": ["melt and quench of 2 cells with the learned potential PET-MAD, 64 runs (158 atoms): 2,806 to 4,915 s each on 4 vCPUs (AMD EPYC, Intel Xeon).", "r²SCAN relaxation, 125 runs (158 atoms): 82 to 870 s each on 16 vCPUs (AMD EPYC, Intel Xeon).", "HSE06 single point, 4 runs (158 atoms): 416 to 994 s each on 16 vCPUs (AMD EPYC, Intel Xeon)."]}